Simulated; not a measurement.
{"formula": "LaMg9Rh2", "space_group": "I4_1/amd", "property": "relaxed structure and formation energy", "method": {"name": "r²SCAN", "program": "dft", "known_error": "On alloys and other crystals with few anions or none in our tests, it missed measured formation enthalpies by 0.05 eV per atom and volumes by 1.5% on average. Its competing phases and elements may have used any of our builds. Put on one zero, their energies agreed within 0.13 meV per atom in nine of ten, but about one magnetic run in fifty ended in another state."}, "notes": ["A learned potential took the relaxation's first steps, and DFT finished it. No distortion of lower symmetry was looked for, except any that an order of spins or orbitals brings, so the crystal may be unstable against one.", "The hull is built from a list of measured and predicted phases of these elements, in the same method. Most of those were relaxed by a learned potential and then loosely by DFT, which in a few left the potential's cell as it was.", "In our tests the cohesive energies of 22 transition metals missed by 0.4 eV per atom on average, and a compound carries its elements' errors in proportion.", "The states at the Fermi level are averaged over about 0.1 eV.", "A label such as Mg1 counts that element's sites, in the structure's order.", "The formation energy is relative to double hcp La, hcp Mg and fcc Rh.", "Our list of phases has no other structure of this formula, so none was compared."], "structure": {"origin_choice": 2, "cell": {"a": 11.544, "c": 7.602}, "sites": [["La", "4a", 0, 0.75, 0.125], ["Mg", "4b", 0, 0.25, 0.375], ["Mg", "32i", 0.1225, 0.0524, 0.196], ["Rh", "8d", 0, 0, 0.5]], "relaxed_in": "r²SCAN", "before_relaxation": {"source": "a calculated one from the Alexandria database", "space_group": "I4_1/amd", "origin_choice": 2, "cell": {"a": 11.58, "c": 7.628}, "sites": [["La", "4a", 0, 0.75, 0.125], ["Mg", "4b", 0, 0.25, 0.375], ["Mg", "32i", 0.1222, 0.0519, 0.1948], ["Rh", "8d", 0, 0, 0.5]]}}, "values": {"formation_energy_eV_per_atom": -0.257, "energy_above_hull_meV_per_atom": 45, "cohesive_energy_eV_per_atom": 2.77, "band_gap_eV": 0.0, "states_at_fermi_level_per_eV_per_atom": 0.47, "unenhanced_sommerfeld_coefficient_mJ_per_K2_per_mol_of_atoms": 1.11, "density_g_per_cm3": 3.69, "volume_Å3_per_atom": 21.1, "magnetic_order": "none", "dimensions_of_bonding": 3, "is_polar": false, "nearest_neighbours_Å": {"Mg–Rh": 2.75, "Mg–Mg": 2.83, "La–Mg": 3.63}, "neighbours": {"La": "18 Mg (8 at 3.63 and 10 at 3.80 Å) and 4 Rh at 4.06 Å", "Mg1": "8 Mg at 3.01 Å, 4 Rh at 3.04 Å and 2 La at 3.80 Å", "Mg2": "2 Rh at 2.75 and 2.78 Å, 8 Mg at 2.83 to 3.22 Å and 2 La at 3.63 and 3.80 Å", "Rh": "10 Mg (4 at 2.75, 4 at 2.78 and 2 at 3.04 Å) and 2 La at 4.06 Å"}, "lowest_mixture_of_other_formulas": [{"formula": "Mg44Rh7", "space_group": "F-43m", "share_of_atoms": 0.607, "formation_energy_eV_per_atom": -0.228, "structure_is_from": "the Materials Project"}, {"formula": "LaMg4Rh", "space_group": "Pmma", "share_of_atoms": 0.286, "formation_energy_eV_per_atom": -0.338, "structure_is_from": "Alexandria"}, {"formula": "LaMgRh", "space_group": "Pnma", "share_of_atoms": 0.107, "formation_energy_eV_per_atom": -0.62, "structure_is_from": "the Materials Project"}], "energy_above_that_mixture_meV_per_atom": 45}, "notes_on_the_results": {"notes": ["No lower state came from starting with parallel or opposed spins."]}, "run_times": {"relaxation_and_ground_state": ["The learned potential PET-MAD, first guess at the structure, which DFT may not use (24 atoms): 14 s on 4 vCPUs (AMD EPYC).", "r²SCAN single point, 2 runs (24 atoms): 17 s (81 k-points, light settings) and 36 s (3×3×3 k-mesh, spin-polarised) on 4 vCPUs (Intel Xeon).", "r²SCAN single point, 6 runs: from 7 s (24 atoms, 6×6×6 k-mesh, light settings) to 2.0 min (48 atoms, 108 k-points, spin-polarised, light settings) on 16 vCPUs, summing to 3.3 min.", "r²SCAN relaxation (24 atoms, 96 k-points, 5 steps): 15 s on 16 vCPUs (AMD EPYC).", "r²SCAN single point with band energies (24 atoms, 96 k-points, bands at 51 k-points): 32 s on 16 vCPUs (Intel Xeon).", "Together these used 70 vCPU-minutes."]}}